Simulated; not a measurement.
{"formula": "Li4Ce3Ge4", "space_group": "Immm", "property": "a calculation that gave no result", "of": {"calculation": "the Boltzmann equation for a magnet"}, "method": {"name": "An attempt at harmonic phonons and their coupling to each spin's electrons by linear response in PBEsol, without spin–orbit coupling, and then at the Boltzmann equation", "program": "dft"}, "notes": ["The remaining notes are on the crystal's structure and ground state.", "r²SCAN leaves the 4f electron of trivalent Ce at the Fermi level, which can make an insulator a metal. A partly filled 4f shell has several states in r²SCAN, and a calculation can end in one that is up to 0.1 eV per atom above the lowest.", "r²SCAN can give a metal moments that are too large, or that the real one lacks, and can choose the wrong order."], "caution": "The crystal's structure or ground state is in some doubt; see the notes after the results.", "structure": {"cell": {"a": 4.458, "b": 6.872, "c": 14.715}, "sites": [["Li", "8l", 0, 0.3102, 0.3291], ["Ce", "2a", 0, 0, 0], ["Ce", "4j", 0.5, 0, 0.3672], ["Ge", "4h", 0, 0.1831, 0.5], ["Ge", "4i", 0, 0, 0.213]], "relaxed_in": "r²SCAN", "starting_structure": "a measured one from the Crystallography Open Database"}, "ground_state": {"method": "r²SCAN", "program": "dft", "energy_above_hull_meV_per_atom": 0, "magnetic_order": "antiferromagnetic", "kind_of_order_is_decided_in_this_method": false}, "notes_on_the_results": {"notes": ["It was stopped before it finished.", "The remaining notes are on the crystal's structure and ground state.", "The magnetic order is undecided, since the lowest states are too close to rank with confidence.", "The magnetic order is in doubt, since the runs that ranked the orders may have filled the orbitals differently.", "In its magnetic order, a distortion shifts atoms by up to 0.02 Å, which is averaged out in the structure that is given."]}, "run_times": {"this_calculation": ["PBEsol single point, 2 runs (22 atoms, spin-polarised): 15 s (3×3×3 k-mesh) and 65 s (252 k-points) on 16 vCPUs (AMD EPYC).", "PBEsol relaxation (22 atoms, 120 k-points, spin-polarised, 6 steps): 53 s on 16 vCPUs (AMD EPYC).", "PBEsol DFPT electron–phonon coupling with its ground state and Boltzmann resistivity, unfinished (22 atoms, 64 k-points, 8-point q-mesh, spin-polarised): 20 h on 60 vCPUs (Intel Xeon).", "Together these used 1201 vCPU-hours."]}}